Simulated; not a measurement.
{"formula": "SrSbF5", "space_group": "Pbcm", "property": "band gap under pressure", "method": {"name": "r²SCAN, from cells of slightly less and more volume with the shape and atoms relaxed, at 0 K", "program": "dft", "known_error": "In our tests of r²SCAN on nine mostly stiff crystals without moments, the gap's dE/d ln V was on average 1.0 eV from the measured one and its dE/dP 7 meV per GPa, though a soft crystal's error per GPa can be many times that."}, "notes": ["The slopes leave out spin–orbit coupling, which can change them.", "The remaining notes are on the crystal's structure and ground state.", "The gap of a halide in r²SCAN is typically 25 to 35% too narrow, by our tests."], "caution": "Some of these results are doubtful; see the notes after them.", "structure": {"cell": {"a": 4.403, "b": 8.801, "c": 11.179}, "sites": [["Sr", "4c", 0.013, 0.25, 0], ["Sb", "4d", 0.3922, 0.0541, 0.25], ["F", "4d", 0.0764, 0.2146, 0.25], ["F", "8e", 0.0897, 0.5117, 0.6129], ["F", "8e", 0.4743, 0.703, 0.1119]], "relaxed_in": "r²SCAN", "starting_structure": "a measured one from the Crystallography Open Database"}, "values": {"gap_slope_with_pressure_meV_per_GPa": -8.7, "gap_slope_with_log_volume_eV": 0.39, "least_direct_gap_slope_with_log_volume_eV": -0.77, "hydrostatic_bulk_modulus_GPa": 44.2}, "ground_state": {"method": "r²SCAN", "program": "dft", "energy_above_hull_meV_per_atom": 0, "band_gap_eV": 5.32, "band_gap_with_spin_orbit_eV": 5.28, "magnetic_order": "none"}, "notes_on_the_results": {"notes": ["With 2% less and more volume (steps of 0.02 in ln V), and the shape and atoms relaxed, the pressure changes by +0.92 and −0.85 GPa, which is a bulk modulus of 44.2 GPa. Each 1% of volume changes a by 0.34%, b by 0.41% and c by 0.26%.", "The r²SCAN gap changes by −9 meV when squeezed and by +7 meV when stretched, so dE/d ln V is 0.39 eV and dE/dP is −8.7 meV per GPa.", "The least direct gap changes by +14 meV when squeezed and by −16 meV when stretched, so its dE/d ln V is −0.77 eV and its dE/dP is 17.3 meV per GPa.", "A slope of under 1 eV in the volume is within the method's error, so even its sign is unsure.", "The remaining notes are on the crystal's structure and ground state.", "Learned potentials relaxed some other structures of this formula and put them higher, and DFT didn't calculate them, so one may still be lower."]}, "run_times": {"this_property": ["r²SCAN relaxation in a fixed cell, 8 runs (28 atoms, 108 k-points): from 20 s (2 steps) to 34 s (5 steps) on 16 vCPUs (AMD EPYC), summing to 3.5 min.", "r²SCAN single point with band energies, 3 runs (28 atoms): from 13 s to 16 s (both of those: 24 k-points, bands at 24 k-points) on 16 vCPUs, summing to 43 s.", "Together these used 68 vCPU-minutes."]}}